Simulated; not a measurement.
{"property": "hyperfine couplings of a paramagnetic defect, as ESR and ENDOR would see them", "host": "α-quartz SiO₂", "formula": "SiO2", "defect": "Hf on a site of Si next to S on a site of O", "symbol": "Hf_Si–S_O", "charge": -1, "spin_S": "1/2", "method": "Every coupling is calculated by DFT, and not measured, in the plane-wave PAW program VASP 6.6.1 (a patched build), with the tensors as in Szász, Hornos, Marsman and Gali (Phys. Rev. B 88, 075202). Each is under its method's name: the screened hybrid HSE06; DD-PBE0, an unscreened hybrid with a share of 1/ε∞ = 0.417 of exact exchange (with ε∞ from r²SCAN in our DFT code); the meta-GGA r²SCAN; or the GGA PBEsol. With less exact exchange a trapped carrier tends to spread further. The cell has 144 sites, on r²SCAN's lattice from our DFT code, with the Γ point alone, a cutoff of 400 eV and the PAW files Hf_sv, O, S_GW and Si_GW. The starting structure and the spin came from an earlier search over sites, shapes and spins, in r²SCAN and HSE06 in our DFT code. HSE06 relaxed it at that spin, aiming at forces under 0.05 eV/Å. Each method was then made self-consistent at that one structure and spin, from HSE06's orbitals. The contact term includes VASP's perturbative term for the core's polarisation at O, which VASP finds with a GGA's potential in every method. It leaves out the frozen core's polarisation at Hf, S and Si. No quadrupole coupling is given for Hf, as the field gradient there depends too much on the PAW file or on spin–orbit coupling. The calculation is scalar-relativistic, with no spin–orbit coupling, and so has no g shift and no orbital term. It has no vibrations either. Nuclear spins, moments and abundances are from EasySpin's table, after Stone (IAEA INDC(NDS)-0658 and 0650).", "lab_check": "Couplings of a host's own d metal, or of a guest like it, with spin in its d shell are hardly checked, and may be as poor as those of other transition metals. For transition-metal guests' own nuclei, the method missed its check against 28 measured couplings: HSE06's median error in a coupling's size was 39%, with 8 within 30%. DD-PBE0's was 39%, r²SCAN's 51% and PBEsol's 48%. Even the 16 d³ and d⁵ ions of V to Fe, which have little orbital moment, were all too small in size in HSE06, by 30 to 57%. The 5 d⁷ and d⁸ ions of Co, Ni and Cu, whose orbital term is left out, were all too large, by 15 to 216%. For nuclei other than transition-metal guests' own, the method passed its check against 73 measured couplings of 45 centres: HSE06's median error in a coupling's size was 7%, with 65 within 30%. DD-PBE0's was 7%, r²SCAN's 10% and PBEsol's 19%. HSE06's median error in 16 measured quadrupole couplings' sizes was 8%, and 58 of 71 centres had the point group of their source's model. Signs weren't checked, and many of the measured values were read from abstracts or from others' tables. Another 8 measured centres have no finished calculation.", "known_error": "In tests in HSE06 on a few centres, the largest coupling of the atom with the most spin changed by up to 7% in a cell twice as large (5 centres, in SiC, AlN, Si₃N₄ and HfO₂), by up to 3% with a higher cutoff and finer grids (9 centres), and by under 1% when relaxed further (10). In the first two of those tests, weaker couplings changed by up to 11% and 6%. All of those were at the Γ point. For five more centres in smaller cells of InGaZnO₄, In₂O₃ and ZnO, three of them at a mean-value point, the higher cutoff and finer grids changed none by over 4%. In narrower gaps the spin reaches further, and the errors are larger: for Se⁺ in Si, in PBEsol, 512 sites on a mesh changed the nearest Si's coupling by about 20%, and a weaker one by over a factor of two. Each PAW file was tested on a few small radicals or free ions, against all-electron X2C in PySCF in the same functional, with the coupling's operator by our own code. Each isotope below has VASP's error in a for the worst test with s-like spin, and for the worst with pure p or d spin, whose a comes from polarisation alone, where there was such a test. Those errors are percentages of the all-electron HSE06 value, and a positive one lies on the side away from zero. With p or d spin, much of r²SCAN's and PBEsol's difference from HSE06 in a is this error in the core's treatment, so b and the atoms' spins compare the functionals more fairly. The field gradients weren't tested in that way. Quadrupole couplings of B, Zn, Ga, Ge and In may be somewhat off. Searching 61 defects again, with three times the random moves, found a lower state at 7 of their 183 stable charges (4%).", "definitions": "Couplings are for H = S·A·I, with the state's whole spin S, and include the sign of the isotope's magnetic moment. The isotropic part a is the contact term. The axial part b is half of the dipolar principal value of largest size, so an axial tensor has a + 2b along its axis and a − b across it. At g = 2, 28.0 MHz splits a line by 1 mT. Vzz is the electric field gradient's principal value of largest size, and η is |Vxx − Vyy|/|Vzz|. In the methods other than HSE06, b and Vzz are from the principal values whose axes lie nearest to HSE06's. An atom's spin is the net spin, in electrons, of all the space that is nearer to it than to any other atom, so a vacancy's is shared among its neighbours. The parts by angular momentum are those within its PAW sphere, which misses much of a diffuse orbital and can take in some of a neighbour's. Places are in Å from the defect's middle. They and the axes are in the Cartesian frame of the primitive cell below. A small v is a vacancy.", "notes": ["In the search this charge was never the lowest, at any Fermi level in the gap, so it would be seen only out of equilibrium, as after light or irradiation.", "Spin lies in the d shell of Hf. Except in high-spin d⁵ and octahedral d³, the missing orbital term can change its couplings by up to a factor of three, or even their sign."], "structure_in_HSE06": {"in_words": "One Hf lies on a 4-fold site of Si, with 3 O at 1.94 to 1.97 Å and 1 S at 2.42 Å. One S lies between the sites, with 1 Si at 2.06 Å and 1 Hf at 2.42 Å. A 2-fold site of O is empty, 1.61 Å from the Hf and 1.05 Å from the S. Those two atoms are 2.42 Å apart.", "atoms_as_element_x_y_z_spin": ["Hf -1.00 0.11 -0.86 0.41", "S 0.90 0.22 0.63 0.12", "Si 0.63 -1.81 0.81 0.20", "O -2.05 1.51 -0.02 0.02", "O 0.04 0.85 -2.35 0.02", "O -2.30 -1.04 -1.78 0.04", "O 2.12 -2.18 1.46 0.00"]}, "spin_on_all_atoms_by_element": {"HSE06": {"Hf": 0.41, "O": 0.25, "S": 0.12, "Si": 0.22}, "DD-PBE0": {"Hf": 0.43, "O": 0.24, "S": 0.12, "Si": 0.21}, "r²SCAN": {"Hf": 0.41, "O": 0.26, "S": 0.12, "Si": 0.22}, "PBEsol": {"Hf": 0.37, "O": 0.29, "S": 0.12, "Si": 0.22}}, "isotopes": {"¹⁷⁷Hf": {"I": "7/2", "γ/2π_MHz/T": 1.728, "Q_barn": 3.37, "natural_abundance_percent": 18.6, "tests_on_radicals": {"with pure d spin": "none", "with s-like spin": {"all_electron_a_in_HSE06_MHz": 511, "VASP's_error_percent": {"HSE06": 10, "r²SCAN": 10, "PBEsol": 12}}, "VASP's_error_in_b_in_HSE06_percent": -7}}, "³³S": {"I": "3/2", "γ/2π_MHz/T": 3.272, "Q_barn": -0.0678, "natural_abundance_percent": 0.76, "tests_on_radicals": {"with s-like spin": {"all_electron_a_in_HSE06_MHz": 230, "VASP's_error_percent": {"HSE06": 1, "r²SCAN": -3, "PBEsol": 3}}, "with pure p spin": {"all_electron_a_in_HSE06_MHz": 34.3, "VASP's_error_percent": {"HSE06": -1, "r²SCAN": -18, "PBEsol": 18}}, "VASP's_error_in_b_in_HSE06_percent": 0}}, "¹⁷O": {"I": "5/2", "γ/2π_MHz/T": -5.774, "Q_barn": -0.0256, "natural_abundance_percent": 0.038, "tests_on_radicals": {"with s-like spin": {"all_electron_a_in_HSE06_MHz": -275, "VASP's_error_percent": {"HSE06": 3, "r²SCAN": 15, "PBEsol": 6}}, "with pure p spin": {"all_electron_a_in_HSE06_MHz": -58.8, "VASP's_error_percent": {"HSE06": 5, "r²SCAN": 69, "PBEsol": 19}}, "VASP's_error_in_b_in_HSE06_percent": 2}}, "²⁹Si": {"I": "1/2", "γ/2π_MHz/T": -8.465, "natural_abundance_percent": 4.6832, "tests_on_radicals": {"with s-like spin": {"all_electron_a_in_HSE06_MHz": -416, "VASP's_error_percent": {"HSE06": 1, "r²SCAN": -5, "PBEsol": 2}}, "with pure p spin": {"all_electron_a_in_HSE06_MHz": -145, "VASP's_error_percent": {"HSE06": 3, "r²SCAN": -15, "PBEsol": 8}}, "VASP's_error_in_b_in_HSE06_percent": -1}}}, "about_the_shells": "No symmetry was imposed on the runs. The approximate point group has those of the crystal's operations that keep the nearby atoms within 0.07 Å (0.2 Å in a flexible network, if its bonds match), and the main spins and their couplings within 15%, in HSE06 or on a mesh if one was run. Spins and tensors are averaged over it, since the supercell and its k-point often have less symmetry than the defect. Where they split like nuclei by more than that, the group found is too low. A shell is the nuclei of one element that lie about as far from the defect's middle and whose principal values match within about 5% of the largest, by symmetry or by chance. Its values are their mean, and its place, neighbours and axis are those of one of them. Only the defect's own atoms, those with the most spin and the most strongly coupled are given, and none that lies nearly as close to the defect's image in the next cell. The values are for one frozen structure, whose spin can be gathered on fewer atoms than ESR finds. A real centre that hops or tunnels between like distortions shows their average, and one on another of the host's sites may differ.", "approximate_point_group": "C1", "shells": [{"nucleus": "¹⁷⁷Hf", "count": 1, "role": "the defect's own and the one with the most spin in HSE06", "place_Å": "-1.00 0.11 -0.86", "neighbours": "3 O at 1.94 to 1.97 Å and 1 S at 2.42 Å", "spin_on_each_atom": {"HSE06": 0.413, "DD-PBE0": 0.427, "r²SCAN": 0.405, "PBEsol": 0.373}, "spin_in_its_sphere_in_HSE06": {"s": 0.009, "p": 0.01, "d": 0.245}, "isotropic_a_MHz": {"HSE06": 277, "DD-PBE0": 281, "r²SCAN": 281, "PBEsol": 281}, "axial_b_MHz": {"HSE06": 16.1, "DD-PBE0": 16.2, "r²SCAN": 14.2, "PBEsol": 15.8}, "principal_values_in_HSE06_MHz": [309, 267, 256], "axis_of_b_in_HSE06": "0.14 0.97 -0.19"}, {"nucleus": "³³S", "count": 1, "role": "the defect's own", "place_Å": "0.90 0.22 0.63", "from_the_nearest_atom_with_the_most_spin_Å": 2.42, "neighbours": "1 Si at 2.06 Å and 1 Hf at 2.42 Å", "spin_on_each_atom": {"HSE06": 0.117, "DD-PBE0": 0.115, "r²SCAN": 0.117, "PBEsol": 0.116}, "spin_in_its_sphere_in_HSE06": {"s": 0.004, "p": 0.065, "d": 0.007}, "isotropic_a_MHz": {"HSE06": 11.2, "DD-PBE0": 9.52, "r²SCAN": 17.7, "PBEsol": 17.2}, "axial_b_MHz": {"HSE06": 13.1, "DD-PBE0": 13.2, "r²SCAN": 12.6, "PBEsol": 12.5}, "principal_values_in_HSE06_MHz": [37.4, -2.13, -1.72], "axis_of_b_in_HSE06": "0.55 0.82 0.13", "quadrupole_coupling_eQVzz/h_MHz": {"HSE06": -14.7, "DD-PBE0": -14.8, "r²SCAN": -14.1, "PBEsol": -14.3}, "η_in_HSE06": 0.05}, {"nucleus": "¹⁷O", "count": 1, "place_Å": "0.63 -2.91 -0.42", "from_the_nearest_atom_with_the_most_spin_Å": 3.46, "neighbours": "2 Si at 1.60 to 1.64 Å", "spin_on_each_atom": {"HSE06": 0.068, "DD-PBE0": 0.068, "r²SCAN": 0.068, "PBEsol": 0.067}, "spin_in_its_sphere_in_HSE06": {"s": 0.01, "p": 0.017}, "isotropic_a_MHz": {"HSE06": -92.8, "DD-PBE0": -89.3, "r²SCAN": -99.6, "PBEsol": -100}, "core's_part_of_a_in_HSE06_MHz": 1.18, "axial_b_MHz": {"HSE06": -3.9, "DD-PBE0": -4.01, "r²SCAN": -4.2, "PBEsol": -3.6}, "principal_values_in_HSE06_MHz": [-101, -89.0, -88.8], "axis_of_b_in_HSE06": "-0.63 0.78 -0.02", "quadrupole_coupling_eQVzz/h_MHz": {"HSE06": -5.23, "DD-PBE0": -5.33, "r²SCAN": -5.0, "PBEsol": -4.96}, "η_in_HSE06": 0.06}, {"nucleus": "²⁹Si", "count": 1, "place_Å": "0.63 -1.81 0.81", "from_the_nearest_atom_with_the_most_spin_Å": 3.03, "neighbours": "3 O at 1.64 to 1.66 Å and 1 S at 2.06 Å", "spin_on_each_atom": {"HSE06": 0.198, "DD-PBE0": 0.198, "r²SCAN": 0.197, "PBEsol": 0.186}, "spin_in_its_sphere_in_HSE06": {"s": 0.004, "p": 0.031, "d": 0.023}, "isotropic_a_MHz": {"HSE06": -34.3, "DD-PBE0": -20.4, "r²SCAN": -50.0, "PBEsol": -56.1}, "axial_b_MHz": {"HSE06": -13.2, "DD-PBE0": -13.0, "r²SCAN": -13.4, "PBEsol": -12.4}, "principal_values_in_HSE06_MHz": [-60.8, -21.7, -20.6], "axis_of_b_in_HSE06": "0.82 -0.08 0.56"}, {"nucleus": "²⁹Si", "count": 1, "place_Å": "1.64 -4.01 -1.00", "from_the_nearest_atom_with_the_most_spin_Å": 4.89, "neighbours": "4 O at 1.60 to 1.62 Å", "spin_on_each_atom": {"HSE06": 0.009, "DD-PBE0": 0.008, "r²SCAN": 0.009, "PBEsol": 0.01}, "spin_in_its_sphere_in_HSE06": {"s": 0.004, "p": 0.004, "d": 0.001}, "isotropic_a_MHz": {"HSE06": -39.4, "DD-PBE0": -34.3, "r²SCAN": -43.1, "PBEsol": -50.2}, "axial_b_MHz": {"HSE06": -1.75, "DD-PBE0": -1.71, "r²SCAN": -1.81, "PBEsol": -1.69}, "principal_values_in_HSE06_MHz": [-42.9, -37.7, -37.7], "axis_of_b_in_HSE06": "-0.54 0.61 0.58"}, {"nucleus": "¹⁷O", "count": 1, "place_Å": "-0.38 -2.35 1.99", "from_the_nearest_atom_with_the_most_spin_Å": 3.82, "neighbours": "2 Si at 1.59 to 1.64 Å", "spin_on_each_atom": {"HSE06": 0.037, "DD-PBE0": 0.036, "r²SCAN": 0.037, "PBEsol": 0.038}, "spin_in_its_sphere_in_HSE06": {"s": 0.002, "p": 0.017}, "isotropic_a_MHz": {"HSE06": -18.7, "DD-PBE0": -17.6, "r²SCAN": -21.4, "PBEsol": -22.0}, "core's_part_of_a_in_HSE06_MHz": 3.01, "axial_b_MHz": {"HSE06": -4.27, "DD-PBE0": -4.28, "r²SCAN": -4.58, "PBEsol": -4.09}, "principal_values_in_HSE06_MHz": [-27.2, -14.5, -14.3], "axis_of_b_in_HSE06": "0.31 -0.36 0.88", "quadrupole_coupling_eQVzz/h_MHz": {"HSE06": -5.03, "DD-PBE0": -5.12, "r²SCAN": -4.78, "PBEsol": -4.76}, "η_in_HSE06": 0.32}, {"nucleus": "¹⁷O", "count": 1, "place_Å": "-2.84 -1.51 1.48", "from_the_nearest_atom_with_the_most_spin_Å": 3.39, "neighbours": "2 Si at 1.61 to 1.62 Å", "spin_on_each_atom": {"HSE06": 0.029, "DD-PBE0": 0.03, "r²SCAN": 0.028, "PBEsol": 0.03}, "spin_in_its_sphere_in_HSE06": {"s": 0.001, "p": 0.004}, "isotropic_a_MHz": {"HSE06": -12.8, "DD-PBE0": -12.1, "r²SCAN": -14.6, "PBEsol": -16.7}, "core's_part_of_a_in_HSE06_MHz": 0.42, "axial_b_MHz": {"HSE06": -1.05, "DD-PBE0": -1.12, "r²SCAN": -1.2, "PBEsol": -0.83}, "principal_values_in_HSE06_MHz": [-14.9, -11.8, -11.7], "axis_of_b_in_HSE06": "0.70 0.22 -0.68", "quadrupole_coupling_eQVzz/h_MHz": {"HSE06": -5.39, "DD-PBE0": -5.49, "r²SCAN": -5.15, "PBEsol": -5.11}, "η_in_HSE06": 0.27}, {"nucleus": "¹⁷O", "count": 1, "place_Å": "-2.05 1.51 -0.02", "from_the_nearest_atom_with_the_most_spin_Å": 1.94, "neighbours": "1 Si at 1.59 Å and 1 Hf at 1.94 Å", "spin_on_each_atom": {"HSE06": 0.015, "DD-PBE0": 0.014, "r²SCAN": 0.016, "PBEsol": 0.017}, "spin_in_its_sphere_in_HSE06": {"s": 0.001, "p": 0.004}, "isotropic_a_MHz": {"HSE06": -9.8, "DD-PBE0": -8.91, "r²SCAN": -11.7, "PBEsol": -13.3}, "core's_part_of_a_in_HSE06_MHz": 0.57, "axial_b_MHz": {"HSE06": -1.37, "DD-PBE0": -1.31, "r²SCAN": -1.58, "PBEsol": -1.39}, "principal_values_in_HSE06_MHz": [-12.5, -8.81, -8.06], "axis_of_b_in_HSE06": "-0.26 -0.05 0.97", "quadrupole_coupling_eQVzz/h_MHz": {"HSE06": -2.9, "DD-PBE0": -2.96, "r²SCAN": -2.68, "PBEsol": -2.67}, "η_in_HSE06": 0.19}], "agreement_between_methods": {"about": "Each is against HSE06. The overlap is 1 − Σ|s − s′|/Σ(|s| + |s′|) over all atoms, and is 1 where their spins are the same. The counts and the mean are over the shells above that have a principal value of 5 MHz or more in HSE06, and the mean is of the changes' sizes, in the principal value whose axis lies nearest to that of HSE06's largest.", "DD-PBE0": {"overlap_of_the_atoms'_spins": 0.98, "shells_with_the_same_sign_of_a": "8 of 8", "same_strongest_shell": true, "mean_change_in_the_largest_principal_value_percent": 8}, "r²SCAN": {"overlap_of_the_atoms'_spins": 0.99, "shells_with_the_same_sign_of_a": "8 of 8", "same_strongest_shell": true, "mean_change_in_the_largest_principal_value_percent": 13}, "PBEsol": {"overlap_of_the_atoms'_spins": 0.95, "shells_with_the_same_sign_of_a": "8 of 8", "same_strongest_shell": true, "mean_change_in_the_largest_principal_value_percent": 18}}, "host_crystal": {"space_group": "P3_221", "primitive_cell_Å": ["4.9192 0.0000 0.0000", "-2.4596 4.2602 0.0000", "0.0000 0.0000 5.4160"], "supercell_matrix": [[-2, 1, 0], [-2, -3, 0], [2, 1, 2]], "nearest_image_Å": 13}, "run_times": ["a rough start in PBEsol or PBEsol+U, an HSE06 relaxation, and the couplings in HSE06 and then in the three other methods, in VASP (144 atoms): 7,713 s on 16 vCPUs (AMD EPYC)."]}